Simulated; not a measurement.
{"material": "amorphous SiO₂/largely crystalline HfO₂ with an oxide layer of 50% Sc and 50% Te", "family": "dipole layers between amorphous silica and largely crystalline hafnia", "design": {"dopant": "Sc", "codopant": "Te", "share": 50}, "added_cations_1e14_per_cm2": {"Sc": 3.63, "Te": 3.63}, "method": "Learned potentials made this structure. NEP89 quenched the two films, and PET-MAD relaxed them, and then, with every mass set to 25 u, melted the middle of the stack at 5000 K, held it at 3200 K for 4.5 ps, cooled it to 1400 K in 9 ps and then to 100 K, and relaxed it. r²SCAN at 500 eV (PAW, Γ point, dipole correction) then relaxed it for up to 12 steps, towards 0.12 eV/Å. Atoms tagged 0 stayed where the potentials put them, and those tagged 2 moved as one body. The undoped stacks' and crystalline oxides' values were calculated beforehand in the DFT code, with the same PAW files. A threshold shift is the vacuum step of a blank, which is the same stack with a layer of HfO₂, less this stack's.", "check_against_measurements": "This method missed its check: for six elements, differences between mean shifts were 0.32 V off, where 0.25 was allowed and predicting no change gives 0.44. That supports a large change's direction, and not its size. The other quantities are unchecked. Measured with Sc alone, in other stacks: −0.05 V for a whole film of its oxide, with fixed charge taken out (Adachi et al., ECS Transactions 11(4), 157, 2007). No measured shift was compared for Te.", "limits": "There is no silicon channel, gate metal or fixed charge, and the layer was put at the interface by hand. The potentials have no explicit long-range electrostatics. PET-MAD's energies favour large dipoles more than r²SCAN's do, so it probably exaggerates differences between layers. The slab's free faces can set its gap. The melt's height is fixed by an assumed volume for each oxide, which the added thickness mostly repeats.", "note": "This is one small glass. Its step scatters from glass to glass by 0.6 to 1.2 V, depending on the layer, so only the mean of many is a prediction. A state's shares are as the DFT code divides it among the atoms, and another division would give other shares.", "zero_of_the_shifts": "The blank only adds HfO₂ to HfO₂, which should shift nothing, yet its vacuum step lies 0.26 ± 0.05 V from that of the stack with no layer, for an unknown cause. So the zero of these shifts is unsure by about that much, and those from the blank were mostly more negative than the measured ones.", "threshold_shift_of_all_cells_V": {"mean": -0.511, "standard_error": 0.065, "cells": 126, "mean_from_the_stack_with_no_layer": -0.248}, "r2SCAN": {"vacuum_step_hafnia_less_silica_eV": -0.382, "slab_gap_eV": 2.894, "highest_filled_state_shares": {"O": 0.77, "Si": 0.0, "Hf": 0.04, "Sc": 0.01, "Te": 0.18}, "lowest_empty_state_shares": {"O": 0.45, "Si": 0.03, "Hf": 0.0, "Sc": 0.0, "Te": 0.51}, "threshold_shift_V": -0.764, "largest_force_left_eV_per_angstrom": 0.078, "dopants": {"Sc": {"effective_coordination_number": 5.07, "oxygen_bond_angstrom": 2.076, "share_of_its_oxygens_on_Si": 0.35, "share_of_its_oxygens_on_Hf": 0.76}, "Te": {"effective_coordination_number": 3.3, "oxygen_bond_angstrom": 1.916, "share_of_its_oxygens_on_Si": 0.36, "share_of_its_oxygens_on_Hf": 0.57}}, "Si_O_Si_bridges": 40, "oxygens_on_one_Si": 16, "O_O_bonds": 0}, "structure_from_the_learned_potentials": {"cell_angstrom": [10.5, 10.5, 29.0], "elements": "O O O O O O O O O Si O O Si Si O Si Si Si O O O O O O O Si O O O O O Si O O O O O O O O O O Si Si Si O Si O O O Si O O O Si Si O O Si Si Si O Si O Si Si O O Si O Si Si O Hf O O Hf Hf Hf O O Hf Hf O O O O Hf O O O O Hf Hf Hf Hf Hf O O O O Hf Hf O O O Hf O Hf O O O Hf Hf O O Hf O O Hf O Hf O O O Hf Hf O O O O O O Hf O O O O O O O O O O O O Sc O Te O Te O Sc O O O O Te O Te O O O Sc Sc O", "tags": "0110111011010100010100100010011100100001110011011111110100010000010011112111221212211112112211111122211222221222112122222212122111112212221211111111111111111111111111", "positions_angstrom": [[2.528, 2.356, 7.644], [2.626, 9.021, 10.243], [9.558, 0.142, 10.516], [9.384, 2.866, 5.371], [4.09, 2.563, 12.877], [9.445, 2.784, 11.252], [7.848, 8.421, 9.764], [5.701, 1.542, 8.029], [5.258, 1.832, 10.568], [1.578, 7.809, 9.824], [9.777, 0.232, 5.641], [0.452, 6.246, 13.525], [1.121, 2.605, 8.418], [0.956, 1.911, 13.934], [4.651, 5.591, 5.102], [5.046, 5.304, 8.256], [5.757, 1.38, 6.417], [9.287, 9.272, 9.633], [10.267, 6.33, 7.457], [6.267, 0.989, 12.834], [6.161, 8.542, 7.759], [0.676, 4.146, 8.262], [7.438, 4.504, 11.616], [8.3, 8.687, 6.09], [2.06, 7.514, 8.242], [2.782, 2.344, 6.026], [6.42, 9.026, 16.582], [6.246, 7.569, 5.316], [6.214, 5.723, 7.224], [7.211, 6.86, 12.84], [0.033, 8.256, 9.939], [1.792, 6.7, 12.669], [2.756, 3.814, 5.338], [6.211, 10.37, 5.942], [7.514, 2.805, 9.574], [10.495, 1.789, 7.577], [9.468, 9.701, 8.095], [2.093, 6.323, 5.932], [4.251, 1.66, 5.803], [5.422, 9.059, 10.293], [1.03, 1.968, 9.921], [6.649, 9.156, 13.922], [6.706, 8.83, 6.262], [8.045, 3.649, 5.958], [6.352, 0.246, 14.294], [5.716, 4.78, 13.6], [3.29, 5.213, 5.92], [3.041, 5.824, 13.152], [0.586, 1.229, 12.481], [5.389, 6.62, 9.33], [4.911, 1.46, 12.085], [5.288, 3.99, 9.132], [7.364, 0.945, 15.283], [1.777, 6.672, 10.994], [1.117, 7.121, 6.971], [8.38, 3.782, 10.54], [1.428, 1.684, 5.377], [7.371, 4.934, 5.13], [9.78, 4.975, 8.223], [10.396, 1.476, 11.02], [6.162, 5.963, 5.619], [6.855, 2.518, 5.981], [9.676, 9.382, 6.525], [8.59, 4.231, 7.398], [10.389, 1.69, 5.945], [6.272, 8.057, 9.287], [3.717, 4.89, 7.45], [0.492, 8.458, 6.28], [7.162, 5.215, 13.052], [9.165, 4.982, 9.727], [5.942, 2.524, 9.3], [7.873, 8.099, 13.672], [3.479, 9.059, 23.898], [3.838, 4.189, 13.98], [0.077, 2.872, 19.997], [3.48, 5.429, 20.279], [1.73, 2.658, 23.468], [1.731, 7.907, 23.466], [0.176, 4.279, 18.345], [6.982, 6.618, 23.835], [4.767, 0.289, 14.775], [3.479, 5.243, 22.368], [5.23, 7.906, 23.467], [8.91, 3.127, 18.213], [3.468, 2.717, 19.696], [6.249, 6.367, 16.018], [6.956, 5.526, 20.192], [10.484, 10.494, 22.367], [10.432, 0.278, 20.08], [10.142, 4.842, 16.322], [10.478, 3.809, 23.892], [5.229, 9.374, 22.079], [1.699, 1.652, 19.708], [5.191, 1.552, 19.711], [3.516, 3.974, 17.954], [0.047, 8.294, 14.336], [6.851, 4.043, 18.397], [5.15, 5.21, 18.32], [10.481, 6.62, 23.834], [3.481, 1.369, 23.841], [1.731, 4.123, 22.076], [5.077, 6.655, 19.734], [3.27, 9.384, 18.688], [8.732, 9.378, 22.075], [1.732, 1.396, 21.886], [8.733, 6.648, 21.88], [8.73, 2.656, 23.461], [10.481, 9.061, 23.892], [8.858, 1.694, 19.759], [6.977, 3.807, 23.888], [5.227, 1.395, 21.88], [6.981, 1.368, 23.832], [7.147, 9.733, 18.324], [1.879, 6.657, 19.76], [5.23, 6.646, 21.883], [8.406, 4.822, 14.048], [5.228, 2.657, 23.462], [8.73, 4.126, 22.073], [8.736, 1.398, 21.879], [10.48, 5.242, 22.366], [1.733, 6.645, 21.883], [6.98, 10.491, 22.366], [4.417, 7.684, 17.881], [3.48, 3.81, 23.894], [8.275, 5.771, 18.058], [6.979, 5.243, 22.366], [3.48, 10.492, 22.372], [0.112, 5.585, 20.013], [5.132, 10.46, 18.426], [3.64, 3.955, 15.922], [8.643, 0.629, 17.89], [3.382, 0.237, 20.26], [1.733, 9.371, 22.074], [8.732, 7.91, 23.463], [7.114, 0.209, 20.155], [3.48, 6.618, 23.838], [10.48, 1.368, 23.838], [5.228, 4.124, 22.072], [6.707, 7.98, 19.442], [6.981, 9.059, 23.892], [1.99, 5.451, 18.138], [1.618, 2.95, 17.95], [1.388, 8.327, 18.74], [8.683, 7.447, 14.966], [8.876, 8.544, 18.31], [10.113, 2.291, 14.817], [8.526, 2.173, 16.265], [1.63, 3.404, 13.819], [5.083, 7.81, 16.077], [0.201, 9.247, 15.983], [3.354, 0.767, 15.991], [7.343, 3.785, 16.417], [10.401, 4.436, 14.452], [1.841, 0.351, 18.129], [3.544, 7.976, 20.126], [1.811, 8.268, 13.15], [3.866, 0.155, 11.982], [8.413, 6.978, 19.561], [3.249, 9.481, 16.48], [3.997, 8.857, 11.548], [6.977, 2.709, 19.918], [9.155, 8.901, 13.052], [1.955, 0.812, 14.663], [0.065, 9.655, 17.944], [8.11, 5.65, 16.009], [5.293, 2.704, 17.997]]}, "structure_after_r2SCAN": {"cell_angstrom": [10.5, 10.5, 29.0], "elements": "O O O O O O O O O Si O O Si Si O Si Si Si O O O O O O O Si O O O O O Si O O O O O O O O O O Si Si Si O Si O O O Si O O O Si Si O O Si Si Si O Si O Si Si O O Si O Si Si O Hf O O Hf Hf Hf O O Hf Hf O O O O Hf O O O O Hf Hf Hf Hf Hf O O O O Hf Hf O O O Hf O Hf O O O Hf Hf O O Hf O O Hf O Hf O O O Hf Hf O O O O O O Hf O O O O O O O O O O O O Sc O Te O Te O Sc O O O O Te O Te O O O Sc Sc O", "tags": "0110111011010100010100100010011100100001110011011111110100010000010011112111221212211112112211111122211222221222112122222212122111112212221211111111111111111111111111", "positions_angstrom": [[2.528, 2.356, 7.644], [2.64, 8.944, 10.244], [9.525, 0.118, 10.462], [9.384, 2.866, 5.371], [4.147, 2.402, 12.916], [9.462, 2.73, 11.226], [7.85, 8.367, 9.734], [5.701, 1.542, 8.029], [5.222, 1.89, 10.527], [1.576, 7.773, 9.803], [9.777, 0.232, 5.641], [0.475, 6.14, 13.342], [1.121, 2.605, 8.418], [1.027, 1.797, 13.769], [4.651, 5.591, 5.102], [5.046, 5.304, 8.256], [5.757, 1.38, 6.417], [9.278, 9.228, 9.624], [10.267, 6.33, 7.457], [6.318, 0.838, 12.618], [6.161, 8.542, 7.759], [0.676, 4.146, 8.262], [7.3, 4.311, 11.425], [8.3, 8.687, 6.09], [2.06, 7.514, 8.242], [2.782, 2.344, 6.026], [6.347, 8.855, 16.191], [6.246, 7.569, 5.316], [6.214, 5.723, 7.224], [7.196, 6.698, 12.534], [0.036, 8.228, 9.916], [1.821, 6.588, 12.517], [2.756, 3.814, 5.338], [6.211, 10.37, 5.942], [7.578, 2.675, 9.462], [10.495, 1.789, 7.577], [9.468, 9.701, 8.095], [2.093, 6.323, 5.932], [4.251, 1.66, 5.803], [5.418, 9.023, 10.284], [1.041, 1.943, 9.894], [6.649, 8.976, 13.588], [6.706, 8.83, 6.262], [8.045, 3.649, 5.958], [6.387, 0.042, 14.048], [5.683, 4.693, 13.445], [3.29, 5.213, 5.92], [3.087, 5.764, 13.009], [0.631, 1.076, 12.356], [5.362, 6.614, 9.316], [4.924, 1.371, 12.003], [5.364, 3.994, 9.094], [7.414, 0.708, 15.036], [1.772, 6.54, 10.854], [1.117, 7.121, 6.971], [8.388, 3.671, 10.455], [1.428, 1.684, 5.377], [7.371, 4.934, 5.13], [9.78, 4.975, 8.223], [10.395, 1.412, 10.955], [6.162, 5.963, 5.619], [6.855, 2.518, 5.981], [9.676, 9.382, 6.525], [8.59, 4.231, 7.398], [10.389, 1.69, 5.945], [6.265, 8.039, 9.282], [3.717, 4.89, 7.45], [0.492, 8.458, 6.28], [7.105, 5.076, 12.835], [9.165, 4.928, 9.722], [5.975, 2.517, 9.278], [7.878, 7.932, 13.344], [3.441, 8.816, 23.513], [3.816, 4.097, 13.854], [0.028, 2.655, 19.666], [3.435, 5.188, 19.824], [1.692, 2.415, 23.082], [1.693, 7.664, 23.08], [0.13, 4.093, 18.026], [6.944, 6.375, 23.449], [4.803, 0.065, 14.511], [3.441, 5.0, 21.982], [5.192, 7.663, 23.081], [8.881, 2.931, 17.872], [3.441, 2.504, 19.425], [6.268, 6.23, 15.749], [6.938, 5.35, 19.817], [10.446, 10.25, 21.982], [10.402, 0.053, 19.687], [10.104, 4.667, 16.016], [10.44, 3.566, 23.506], [5.191, 9.13, 21.693], [1.668, 1.452, 19.358], [5.165, 1.338, 19.352], [3.471, 3.866, 17.804], [0.022, 8.205, 14.048], [6.822, 3.853, 18.062], [5.172, 5.062, 17.952], [10.443, 6.376, 23.449], [3.444, 1.126, 23.455], [1.693, 3.879, 21.691], [5.058, 6.476, 19.361], [3.219, 9.17, 18.317], [8.694, 9.134, 21.689], [1.694, 1.153, 21.501], [8.696, 6.405, 21.495], [8.692, 2.413, 23.075], [10.443, 8.817, 23.507], [8.82, 1.49, 19.407], [6.939, 3.564, 23.502], [5.189, 1.151, 21.495], [6.943, 1.124, 23.446], [7.116, 9.553, 17.914], [1.821, 6.481, 19.391], [5.192, 6.402, 21.497], [8.398, 4.681, 13.761], [5.19, 2.414, 23.076], [8.692, 3.882, 21.688], [8.698, 1.154, 21.493], [10.442, 4.999, 21.98], [1.695, 6.401, 21.497], [6.942, 10.248, 21.98], [4.375, 7.486, 17.506], [3.442, 3.567, 23.508], [8.312, 5.576, 17.748], [6.941, 4.999, 21.98], [3.442, 10.249, 21.986], [0.066, 5.381, 19.674], [5.086, 10.295, 18.015], [3.604, 3.887, 15.757], [8.618, 0.444, 17.547], [3.354, 0.007, 19.878], [1.695, 9.128, 21.689], [8.694, 7.666, 23.077], [7.059, -0.016, 19.76], [3.442, 6.374, 23.452], [10.443, 1.125, 23.452], [5.19, 3.881, 21.686], [6.67, 7.788, 19.028], [6.943, 8.815, 23.506], [1.891, 5.312, 17.767], [1.606, 2.791, 17.671], [1.34, 8.149, 18.372], [8.681, 7.309, 14.648], [8.822, 8.344, 17.885], [10.164, 2.167, 14.605], [8.54, 2.018, 15.963], [1.657, 3.3, 13.582], [5.045, 7.606, 15.718], [0.149, 9.201, 15.649], [3.446, 0.603, 15.765], [7.326, 3.617, 16.085], [10.391, 4.3, 14.157], [1.826, 0.18, 17.753], [3.496, 7.757, 19.756], [1.832, 8.174, 12.944], [3.842, 0.117, 11.831], [8.391, 6.83, 19.196], [3.23, 9.302, 16.134], [4.001, 8.807, 11.541], [6.957, 2.5, 19.57], [9.143, 8.73, 12.695], [2.039, 0.725, 14.476], [0.017, 9.514, 17.628], [8.106, 5.499, 15.709], [5.238, 2.554, 17.699]]}, "run_times": ["melt and quench of 2 cells with the learned potential PET-MAD, 64 runs (166 atoms): 2,055 to 4,814 s each on 4 vCPUs (AMD EPYC, Intel Xeon).", "r²SCAN relaxation, 128 runs (166 atoms): 116 to 928 s each on 16 vCPUs (AMD EPYC, Intel Xeon).", "HSE06 single point, 4 runs (166 atoms): 445 to 542 s each on 16 vCPUs (AMD EPYC)."]}